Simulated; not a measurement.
{"formula": "Pd5HgP", "space_group": "P4/mmm", "property": "plasma frequency and Fermi velocity", "method": {"name": "r²SCAN", "program": "The DFT code and BoltzTraP2 26.3.1", "known_error": "In our tests on 28 metals, its plasma frequencies missed the measured ones by 13% in the median and were mostly too high, most of all in the magnets Fe and FeSn, at 1.7 and 2.6 times the measured."}, "notes": ["BoltzTraP2 interpolated the bands from 450 irreducible k-points. The sums over the Fermi surface are at 300 K, without spin–orbit coupling. The plasma frequency is Drude's, unscreened. All electrons are taken to have one mean free path λ, which isn't calculated. Correlations that make electrons heavier are left out."], "structure": {"cell": {"a": 3.947, "c": 7.037}, "sites": [["Pd", "1a", 0, 0, 0], ["Pd", "4i", 0, 0.5, 0.3028], ["Hg", "1c", 0.5, 0.5, 0], ["P", "1b", 0, 0, 0.5]], "relaxed_in": "r²SCAN", "starting_structure": "a calculated one from the Materials Project"}, "values": {"plasma_frequency_eV": 4.79, "rms_fermi_velocity_1e5_m_per_s": 6.25, "resistivity_times_mean_free_path_1e-16_ohm_m2": 14.1, "lowest_plasma_frequency_eV": 4.74, "highest_plasma_frequency_eV": 4.82, "resistivity_times_mean_free_path_along_best_axis_1e-16_ohm_m2": 13.0, "resistivity_times_mean_free_path_along_worst_axis_1e-16_ohm_m2": 14.8}, "ground_state": {"method": "r²SCAN", "program": "dft", "energy_above_hull_meV_per_atom": 0, "magnetic_order": "none"}, "notes_on_the_results": {"notes": ["The plasma frequency is 4.82 eV in the ab plane and 4.74 along c, with a root mean square of 4.79.", "The resistivity times λ is 14.8 × 10⁻¹⁶ Ω m² in the ab plane and 13.0 along c, with a harmonic mean of 14.1."]}, "run_times": {"this_property": ["r²SCAN single point with band energies, 2 runs (7 atoms, 392 k-points): 11 s (bands at 75 k-points) and 13 s (bands at 192 k-points) on 4 vCPUs (AMD EPYC).", "r²SCAN single point with band energies, 3 runs (7 atoms, 392 k-points): from 8 s to 11 s (both of those: bands at 320 k-points) on 16 vCPUs (AMD EPYC), summing to 28 s.", "BoltzTraP2, band interpolation and Boltzmann transport, 3 runs (7 atoms, 5 bands): from 9 s (75 irreducible k-points) to 11 s (450 irreducible k-points) on 4 vCPUs (AMD EPYC), summing to 30 s.", "Together these used 11 vCPU-minutes."]}}